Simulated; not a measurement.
{"formula": "Sc5Al2", "space_group": "R-3m", "property": "optical response and colour of a metal", "method": {"name": "r²SCAN", "program": "dft", "known_error": "In our tests on 21 metals, its reflectance near 633 nm missed the measured one by 4 percentage points in the median, but by 19 to 28 in copper, TiN and AuAl₂, and in an earlier test by 38 in VN."}, "notes": ["The spectrum is that of independent particles, without local fields or spin–orbit coupling. The free electrons' damping isn't calculated, but taken as 0.1 eV. The transitions between bands are smeared by 0.1 eV, and their lifetimes, which would smooth peaks and dips, are left out.", "A reflectance is a flat surface's at normal incidence, and the colour is that of its mirror reflection in daylight. They and ε are means over polarisations. The film is free-standing and has that mean ε, and the sunlight is AM1.5G. The sphere is far smaller than the wavelength, and a value for a range is a mean over photon energy. The dip is the lowest clear local minimum from 390 to 750 nm, and its place is only rough.", "The lowest plasmon is taken as the first energy at which ε₁ rises through zero with an ε₂ under 2, or under 5 if that zero is sharp. The strongest peak of energy loss can lie far higher. Over 8 eV ε₁ often grazes zero, so the plasmon can be many eV wide, and another zero could have counted. Its energy hasn't been tested against measurement."], "values": {"unscreened_plasma_energy_of_free_electrons_eV": 2.04, "least_unscreened_plasma_energy_over_polarisations_eV": 1.7, "polarisation_of_plasmon_and_onset": "across c", "lowest_plasmon_eV": 13.72, "interband_onset_eV": null, "reflectance_percent": {"450 nm": 52, "550 nm": 55, "633 nm": 55, "650 nm": 53}, "permittivity_at_633_nm": {"ε1": 1.2, "ε2": 22}, "dip_in_reflectance": {"wavelength_nm": 720, "reflectance_percent": 50}, "interband_ε2": {"0.5 eV": 59, "0.75 eV": 42, "1 eV": 37, "1.25 eV": 25, "1.5 eV": 21, "2 eV": 22, "3 eV": 11, "5 eV": 6.5}, "colour_CIELAB": {"L*": 79, "a*": -1, "b*": 4, "C*": 4}, "sunlight_absorbed_by_an_opaque_piece_percent": 44, "daylight_through_a_10_nm_film_percent": 24, "width_of_hyperbolic_range_eV": 0.0, "absorption_of_a_small_sphere_in_water_um2_per_um3": {"400 to 700 nm": 18, "700 to 1350 nm": 5.9}, "mean_interband_ε2_from_800_to_2500_nm": 36}, "structure": {"cell": {"a": 4.905, "c": 21.677}, "sites": [["Sc", "3a", 0, 0, 0], ["Sc", "6c", 0, 0, 0.1512], ["Sc", "6c", 0, 0, 0.4215], ["Al", "6c", 0, 0, 0.2825]], "relaxed_in": "r²SCAN", "starting_structure": "a calculated one from the Alexandria database"}, "ground_state": {"method": "r²SCAN", "program": "dft", "energy_above_hull_meV_per_atom": 62, "magnetic_order": "none"}, "notes_on_the_results": {"notes": ["The free electrons' plasma energy is 2.04 eV (2.2 across c and 1.7 along c). The plasmon is given for light polarised across c, where the crystal conducts best. That polarisation's ε₁ first rises through zero at 0.43 eV, but with an ε₂ of 76 that is too damped to count as a plasmon. The lowest zero that is sharp, or has little loss, is the plasmon at 13.72 eV.", "For light polarised across c, the ε₂ of the transitions between bands is already over 1 at 0.3 eV, the lowest energy that is looked at, so no onset is given. A clear window, in which it stays under 1 just above the plasmon, is looked for only where the plasmon lies under 5 eV.", "At 633 nm, by axis, ε is 2.8 + 22i across c and −2.0 + 23i along c. Depending on the polarisation, it reflects 53% across c and 57% along c, a contrast of 4 points.", "The absorption of a small sphere of it in water has no strong, clear peak between 0.5 and 5 eV, but rises to 70 μm² per μm³ by 5 eV. The sphere's plasmon needs ε₁ near −3.5 and a small ε₂.", "From 0.60 eV to 1.48 eV, ε₁ is negative for one polarisation and positive for another, and that is the widest of several such stretches. But to count as hyperbolic it has to be larger in size than ε₂ in both, and no such range is 0.05 eV wide. Within that stretch it comes nearest at 0.72 eV, where ε is −14 + 52i across c and 14 + 37i along c."]}, "run_times": {"this_property": ["r²SCAN single point with independent-particle optics (7 atoms, 392 k-points, 101 bands, k·p interpolation between the k-points): 46 s on 4 vCPUs (AMD EPYC)."]}}